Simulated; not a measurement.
{"formula": "RbCaMn2Br8", "space_group": "P-3", "property": "Bader charges", "method": {"name": "r²SCAN+U+rVV10 (U = 1.7 eV on Mn), with Bader's analysis of the density", "program": "our DFT code", "known_error": "In our tests on over 100 crystals, our DFT code's and VASP's mean charges of an element differed by 0.01 e in the median, and by about 0.3 e at most, in perchlorates, where our DFT code's match a calculation with all the electrons."}, "notes": ["Sites are numbered by element in the order of the structure's list, and are given only where an element's atoms differ by 0.05 e or more.", "A Bader charge is not an oxidation state: in a salt it's usually smaller, and in an alloy it also counts how the atoms share the space.", "Our own script averages the atoms' charges, and gives any maximum of the density on a bond between two like atoms of a non-metal or metalloid to those atoms.", "Electrons between the atoms, as in an electride, count as an atom's unless the density has a maximum there.", "The remaining notes are on the crystal's structure and ground state.", "r²SCAN+U+rVV10 can choose the wrong magnetic order, or give one to a crystal that really has none."], "caution": "The crystal's structure or ground state is in some doubt; see the notes after the results.", "structure": {"cell": {"a": 6.798, "c": 9.716}, "sites": [["Rb", "1a", 0, 0, 0], ["Ca", "1b", 0, 0, 0.5], ["Mn", "2d", "1/3", "2/3", 0.2487], ["Br", "2d", "1/3", "2/3", -0.0028], ["Br", "6g", 0.0218, 0.3442, 0.6794]], "relaxed_in": "r²SCAN+U+rVV10 (U = 1.7 eV on Mn)", "starting_structure": "a calculated one from the Alexandria database"}, "values": {"mean_charges_e": {"Rb": 0.89, "Ca": 1.56, "Mn": 1.33, "Br": -0.64}, "charges_of_unlike_sites_e": {"Br1": -0.57, "Br2": -0.66}, "mean_basin_volumes_Å3": {"Rb": 31.9, "Ca": 13.6, "Mn": 14.4, "Br": 39.3}}, "ground_state": {"method": "r²SCAN+U+rVV10", "program": "our DFT code", "energy_above_hull_meV_per_atom": 117, "magnetic_order": "ferromagnetic"}, "notes_on_the_results": {"notes": ["The remaining notes are on the crystal's structure and ground state.", "The ground state's Fermi level lies about 0.1 eV below a gap of about 4.0 eV, with 1 hole between them for every 12 atoms.", "The crystal comes out as a metal with its U, which suits insulators: a U favours moments, and an order of charges or orbitals that would open a gap can be missed."]}, "run_times": {"this_property": ["Our DFT code, r²SCAN+U+rVV10 single point with Bader charges (12 atoms, 288 k-points, spin-polarised): 61 s on 16 vCPUs (Intel Xeon)."]}}